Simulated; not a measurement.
{"formula": "K5AuP2", "space_group": "P6_3/mmc", "property": "spin–orbit splittings at the band edges", "method": {"name": "r²SCAN with spin–orbit coupling", "program": "dft", "known_error": "In our tests on 11 semiconductors with no atom heavier than tellurium, r²SCAN's split-off energies were typically 5% under the measured ones (in Carrier and Wei, arXiv:cond-mat/0403409), while its gaps are usually too narrow, and its spin splittings have had only one test against measurement (Sakano et al., arXiv:1205.3005)."}, "notes": ["The bands, and so the gap, were made self-consistent with spin–orbit coupling, with no atom moved.", "The crystal has an inversion, which with time reversal keeps every level twofold, so no band's spins are split."], "caution": "The crystal's structure or ground state is in some doubt; see the notes after the results.", "structure": {"cell": {"a": 5.597, "c": 18.645}, "sites": [["K", "2c", "1/3", "2/3", 0.25], ["K", "4e", 0, 0, 0.1466], ["K", "4f", "1/3", "2/3", 0.049], ["Au", "2d", "1/3", "2/3", 0.75], ["P", "4f", "1/3", "2/3", 0.6221]], "relaxed_in": "r²SCAN+rVV10", "starting_structure": "a measured one from the Crystallography Open Database"}, "values": {"r²SCAN_gap_without_the_coupling_eV": 0.9, "r²SCAN_gap_with_the_coupling_eV": 0.9, "valence_top_at": "M", "conduction_bottom_at": "Γ", "valence_spin_splitting_meV": 0, "valence_spin_splitting_coefficient_α_eV_Å": 0, "conduction_spin_splitting_meV": 0, "conduction_spin_splitting_coefficient_α_eV_Å": 0}, "ground_state": {"method": "r²SCAN+rVV10", "program": "dft", "energy_above_hull_meV_per_atom": 0, "magnetic_order": "none"}, "notes_on_the_results": {"notes": ["Without the coupling, neither edge is a threefold level that lies clear of the other bands, so no split-off energy is given.", "The remaining notes are on the crystal's structure and ground state.", "At its size, the gap in r²SCAN+rVV10 is typically 20 to 40% too narrow, by our tests, and can be under half the real one."]}, "run_times": {"this_property": ["r²SCAN single point, 2 runs (16 atoms): 14 s (32 k-points) and 22 s (98 k-points) on 4 vCPUs (AMD EPYC).", "r²SCAN single point with band energies (16 atoms, 72 k-points, bands at 47 k-points): 10 s on 16 vCPUs (AMD EPYC).", "r²SCAN single point with band energies (16 atoms, 72 k-points, bands at 8 k-points): 22 s on 4 vCPUs (AMD EPYC).", "r²SCAN+SOC single point with band energies (16 atoms, 50 k-points, with a search for the band edges over many further k-points): 20 s on 16 vCPUs (AMD EPYC).", "Together these used 12 vCPU-minutes."]}}